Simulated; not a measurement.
{"formula": "Cr3Co3B8", "space_group": "Pmm2", "property": "Bader charges", "method": {"name": "r²SCAN, with Bader's analysis of the density", "program": "our DFT code", "known_error": "In our tests on over 100 crystals, our DFT code's and VASP's mean charges of an element differed by 0.01 e in the median, and by about 0.3 e at most, in perchlorates, where our DFT code's match a calculation with all the electrons."}, "notes": ["Sites are numbered by element in the order of the structure's list, and are given only where an element's atoms differ by 0.05 e or more.", "A Bader charge is not an oxidation state: in a salt it's usually smaller, and in an alloy it also counts how the atoms share the space.", "Our own script averages the atoms' charges, and gives any maximum of the density on a bond between two like atoms of a non-metal or metalloid to those atoms.", "Electrons between the atoms, as in an electride, count as an atom's unless the density has a maximum there.", "The remaining notes are on the crystal's structure and ground state.", "r²SCAN puts the magnetic metals Cr, Fe and Co too low in energy beside many of their compounds, so one that has been made can seem unstable, most of all where that element is among its competing phases."], "caution": "The crystal's structure or ground state is in some doubt; see the notes after the results.", "values": {"mean_charges_e": {"Cr": 1.02, "Co": 0.23, "B": -0.47}, "charges_of_unlike_sites_e": {"Cr1": 0.89, "Cr2": 1.07, "Cr3": 1.11, "B1": -0.26, "B2": -0.37, "B3": -0.54, "B4": -0.52, "B5": -0.67, "B6": -0.52, "B7": -0.61, "B8": -0.27}, "mean_basin_volumes_Å3": {"Cr": 8.1, "Co": 8.9, "B": 7.0}}, "structure": {"cell": {"a": 2.917, "b": 2.952, "c": 12.413}, "sites": [["Cr", "1a", 0, 0, 0], ["Cr", "1b", 0, 0.5, 0.1894], ["Cr", "1c", 0.5, 0, 0.6818], ["Co", "1a", 0, 0, 0.3712], ["Co", "1d", 0.5, 0.5, 0.5001], ["Co", "1d", 0.5, 0.5, 0.8631], ["B", "1a", 0, 0, 0.5351], ["B", "1a", 0, 0, 0.8284], ["B", "1b", 0, 0.5, 0.6124], ["B", "1b", 0, 0.5, 0.7514], ["B", "1c", 0.5, 0, 0.1198], ["B", "1c", 0.5, 0, 0.2588], ["B", "1d", 0.5, 0.5, 0.0394], ["B", "1d", 0.5, 0.5, 0.3357]], "relaxed_in": "r²SCAN", "starting_structure": "a calculated one, made by putting other elements into a structure from the Materials Project or the Crystallography Open Database and relaxing it with the learned potential PET-OMat"}, "ground_state": {"method": "r²SCAN", "program": "our DFT code", "energy_above_hull_meV_per_atom": 25, "magnetic_order": "ferrimagnetic", "kind_of_order_is_decided_in_this_method": false}, "notes_on_the_results": {"notes": ["The remaining notes are on the crystal's structure and ground state.", "The magnetic order is undecided, since the lowest states are too close to rank with confidence. DFT often gives a metal weak moments that the real one lacks, so this one's may not be real."]}, "run_times": {"this_property": ["Our DFT code, r²SCAN single point with Bader charges (28 atoms, 432 k-points, spin-polarised): 3.7 min on 16 vCPUs (AMD EPYC)."]}}